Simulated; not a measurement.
{"formula": "Mg3As2", "space_group": "R-3c", "property": "effective masses", "method": {"name": "r²SCAN without spin–orbit coupling or phonons, as the bare bands' conductivity masses, averaged over each edge's carriers at 300 K", "program": "The DFT code and BoltzTraP2 26.3.1", "known_error": "In our tests against HSE06 with spin–orbit coupling, r²SCAN's mean masses were 8% off for the electrons of 12 semiconductors and 13% off for the holes of nine, which were mostly too light."}, "notes": ["A carrier's mass is the harmonic mean over directions.", "The distance to the next band is the least at one k-point, among the states within 0.1 eV of the edge.", "The remaining notes are on the crystal's structure and ground state.", "The gap in r²SCAN is typically 20 to 30% too narrow, by our tests."], "caution": "The crystal's structure or ground state is in some doubt; see the notes after the results.", "structure": {"cell": {"a": 6.82, "c": 16.783}, "sites": [["Mg", "18e", 0.277, 0, 0.25], ["As", "12c", 0, 0, 0.1326]], "relaxed_in": "r²SCAN", "starting_structure": "a calculated one from the Open Quantum Materials Database"}, "values": {"electron_mass_mₑ": 0.54, "electron_masses_by_direction_mₑ": {"in the ab plane": 0.63, "along c": 0.42}, "electron_density_of_states_mass_mₑ": 1.2, "effective_density_of_conduction_states_at_300_K_per_cm3": 3.5e+19, "conduction_bottom_at": "Γ", "distance_to_the_next_conduction_band_eV": 0.0, "hole_mass_mₑ": 0.45, "hole_masses_by_direction_mₑ": {"in the ab plane": 2.0, "along c": 0.18}, "hole_density_of_states_mass_mₑ": 0.81, "effective_density_of_valence_states_at_300_K_per_cm3": 1.8e+19, "valence_top_at": "Γ", "distance_to_the_next_valence_band_eV": 0.41}, "ground_state": {"method": "r²SCAN", "program": "dft", "energy_above_hull_meV_per_atom": 69, "magnetic_order": "none"}, "notes_on_the_results": {"notes": ["The remaining notes are on the crystal's structure and ground state.", "The crystal lies 69 meV per atom above another structure of this formula, a measured one (COD 1011347) in space group Ia-3."]}, "run_times": {"this_property": ["r²SCAN single point with band energies, 2 runs (10 atoms, 50 k-points): 6 s (bands at 1 k-point) and 10 s (bands at 32 k-points) on 4 vCPUs (AMD EPYC).", "r²SCAN single point with band energies, 5 runs (10 atoms, 50 k-points): from 8 s (bands at 127 k-points) to 13 s (bands at 252 k-points) on 16 vCPUs (AMD EPYC), summing to 53 s.", "BoltzTraP2, band interpolation and Boltzmann transport (10 atoms, 4 bands, 636 irreducible k-points): 19 s on 4 vCPUs (AMD EPYC).", "Together these used 16 vCPU-minutes."]}}